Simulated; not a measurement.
{"formula": "KLiBeF4", "space_group": "P6_3", "property": "band gap under pressure", "method": {"name": "r²SCAN, from cells of slightly less and more volume with the shape and atoms relaxed, at 0 K", "program": "dft", "known_error": "In our tests of r²SCAN on nine mostly stiff crystals without moments, the gap's dE/d ln V was on average 1.0 eV from the measured one and its dE/dP 7 meV per GPa, though a soft crystal's error per GPa can be many times that."}, "notes": ["The remaining notes are on the crystal's structure and ground state.", "The gap of a halide in r²SCAN is typically 25 to 35% too narrow, by our tests."], "structure": {"cell": {"a": 5.016, "c": 8.602}, "sites": [["K", "2a", 0, 0, 0], ["Li", "2b", "1/3", "2/3", 0.1949], ["Be", "2b", "1/3", "2/3", 0.8028], ["F", "2b", "1/3", "2/3", 0.9832], ["F", "6c", 0.0395, 0.6654, 0.7472]], "relaxed_in": "r²SCAN", "starting_structure": "a calculated one from the Materials Project"}, "values": {"gap_slope_with_pressure_meV_per_GPa": 89.1, "gap_slope_with_log_volume_eV": -3.37, "least_direct_gap_slope_with_log_volume_eV": -3.62, "hydrostatic_bulk_modulus_GPa": 37.8}, "ground_state": {"method": "r²SCAN", "program": "dft", "energy_above_hull_meV_per_atom": 0, "band_gap_eV": 7.81, "magnetic_order": "none"}, "notes_on_the_results": {"notes": ["With 2% less and more volume (steps of 0.02 in ln V), and the shape and atoms relaxed, the pressure changes by +0.79 and −0.72 GPa, which is a bulk modulus of 37.8 GPa. Each 1% of volume changes a by 0.38% and c by 0.25%.", "The r²SCAN gap changes by +67 meV when squeezed and by −68 meV when stretched, so dE/d ln V is −3.37 eV and dE/dP is 89.1 meV per GPa.", "The least direct gap changes by +72 meV when squeezed and by −73 meV when stretched, so its dE/d ln V is −3.62 eV and its dE/dP is 95.5 meV per GPa."]}, "run_times": {"this_property": ["r²SCAN relaxation in a fixed cell, 5 runs (14 atoms, 320 k-points): from 8 s (2 steps) to 15 s (4 steps) on 16 vCPUs (AMD EPYC), summing to 52 s.", "r²SCAN single point with band energies, 3 runs (14 atoms, 75 k-points, bands at 26 k-points): 12 to 13 s each on 4 vCPUs (AMD EPYC), summing to 37 s.", "Together these used 16 vCPU-minutes."]}}